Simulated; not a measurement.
{"formula": "Mg2IrIn", "space_group": "P4/mmm", "property": "Mössbauer parameters", "of": {"nucleus": "193Ir"}, "method": {"name": "r²SCAN", "program": "dft", "known_error": "These runs use's own PAW data, which differ from the ground state's."}, "notes": ["Spin–orbit coupling is left out, which can move the gradients at and beside Ir and In. In our tests it moved some heavy elements' by next to nothing, and Bi's in Bi₂Se₃ by over half."], "caution": "The crystal's structure or ground state is in some doubt; see the notes after the results.", "structure": {"cell": {"a": 3.184, "c": 7.24}, "sites": [["Mg", "2g", 0, 0, 0.1989], ["Ir", "1c", 0.5, 0.5, 0], ["In", "1d", 0.5, 0.5, 0.5]], "relaxed_in": "r²SCAN", "starting_structure": "a calculated one from the Alexandria database"}, "values": {"sites": {"Ir": {"isomer_shift_mm_per_s": -0.19, "quadrupole_splitting_mm_per_s": 2.96, "Vzz_1e21_V_per_m2": 19.2, "asymmetry": 0, "Vzz_axis": "along c"}}}, "ground_state": {"method": "r²SCAN", "program": "dft", "energy_above_hull_meV_per_atom": 73, "magnetic_order": "none"}, "notes_on_the_results": {"notes": ["The parameters are for atoms at rest. Velocities are for the γ ray of 73 keV. The splitting has the sign of eQVzz, for the ground level's tabulated quadrupole moment Q of +751 mb (Stone, IAEA, INDC(NDS)-0833, 2021).", "By Löwdin's projections in the DFT code, Ir's d orbitals hold 8.65 electrons, and dxy + dx²−y² − (dxz + dyz)/2 − dz² is −0.07, with z along the axis of Vzz. These counts move charge from anions to cations, so they compare only between sites with like neighbours, and to about 0.03 electron. A positive imbalance makes Vzz more positive, but uneven p orbitals, which aren't counted, often outweigh it.", "The isomer shift is against Ir metal, from the density at the nucleus by a straight line that is fitted to the measured shifts of 7 sites. So few sites make the known error itself unsure, and five of them are complex ions, which we calculated in salts of our own choice.", "The remaining notes are on the crystal's structure and ground state.", "The crystal lies 73 meV per atom above another structure of this formula, one from OQMD in space group P6_3/mmc."]}, "run_times": {"this_property": ["r²SCAN single point with electric field gradients (4 atoms, 13,750 k-points): 2.4 min on 4 vCPUs (Intel Xeon).", "r²SCAN single point with electric field gradients on a coarser k-mesh as a check (4 atoms, 5,184 k-points): 51 s on 4 vCPUs (Intel Xeon).", "r²SCAN single point (4 atoms, 2,890 k-points): 24 s on 4 vCPUs (Intel Xeon).", "Together these used 14 vCPU-minutes."]}}